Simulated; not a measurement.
{"formula": "C15H17Br2FeN2O3", "space_group": "P-1", "property": "orbital make-up of the electronic states", "method": {"name": "r²SCAN+rVV10, with Löwdin's projections of the states", "program": "our DFT code", "known_error": "In our tests on 61 crystals, our DFT code and VASP agreed within 0.05 eV on a centre and 1 point on a share nine times in ten, but another choice of orbitals often changes a share by 10 to 60% of itself, and typically moves a centre by 0.1 eV, or by 0.3 for an early metal's d and 0.7 for a metal's p."}, "notes": ["Our DFT code projects the states on free atoms' orbitals, made orthogonal by Löwdin's method, and our own script averages over energy, so counts and shares are approximate.", "A shell's centre is the mean energy of the middle 80% of its filled states, over all its element's atoms, and its marks are the means around their 10% and 90% points. Its count includes its share of the bonds, so a formally empty shell has one too.", "Energies are from the valence-band top, and states are counted down to −12 eV. A shell may have gaps between its marks, so its centre is a mean and needn't be a level. Weight in a distant band can pull a mark far out, and the centre too.", "The shares of the highest filled and the lowest empty state are means over any states that are degenerate with them. Those within 0.3 eV can differ, since a flatter band nearby can outweigh that state.", "The rest of the states lies in shells that aren't named, such as most elements' outer s, or in no orbital, as between the atoms. Most metals' empty p shells aren't projected on, so their neighbours' counts and shares take in part of that weight.", "These states are calculated without spin–orbit coupling, which would split Br 4p.", "The remaining notes are on the crystal's structure and ground state.", "Without a U, the gap in r²SCAN+rVV10 of a compound with moments on an open d shell can be several times too narrow.", "r²SCAN+rVV10 can choose the wrong magnetic order, or give one to a crystal that really has none."], "caution": "Some of these results are doubtful; see the notes after them.", "values": {"filled_shells": {"N 2p": {"electrons_per_atom": 3.5, "centre_eV": -5.34, "lower_mark_eV": -9.2, "upper_mark_eV": -1.8}, "H 1s": {"electrons_per_atom": 0.7, "centre_eV": -6.06, "lower_mark_eV": -10.1, "upper_mark_eV": -2.4}, "Fe 3d": {"electrons_per_atom": 5.8, "centre_eV": -4.15, "lower_mark_eV": -6.7, "upper_mark_eV": -1.0}, "C 2p": {"electrons_per_atom": 2.7, "centre_eV": -5.69, "lower_mark_eV": -9.2, "upper_mark_eV": -2.1}, "O 2p": {"electrons_per_atom": 4.8, "centre_eV": -3.74, "lower_mark_eV": -7.3, "upper_mark_eV": -0.9}, "Br 4p": {"electrons_per_atom": 5.0, "centre_eV": -3.24, "lower_mark_eV": -6.2, "upper_mark_eV": -1.8}}, "shares_within_0.3_eV_of_the_valence_band_top_percent": {"O 2p": 38, "C 2p": 22, "Fe 3d": 19, "N 2p": 8, "Br 4p": 5, "H 1s": 4, "the rest": 3}, "shares_within_0.3_eV_of_the_conduction_band_bottom_percent": {"Fe 3d": 84, "O 2p": 7, "C 2p": 5, "N 2p": 1, "H 1s": 1, "the rest": 2}, "shares_of_the_highest_filled_state_percent": {"O 2p": 39, "Fe 3d": 20, "C 2p": 18, "N 2p": 11, "H 1s": 5, "Br 4p": 3, "the rest": 3}, "shares_of_the_lowest_empty_state_percent": {"Fe 3d": 80, "C 2p": 10, "O 2p": 7, "N 2p": 1, "H 1s": 1, "the rest": 2}}, "structure": {"cell": {"a": 8.084, "b": 8.378, "c": 13.525, "alpha": 86.31, "beta": 84.89, "gamma": 63.89}, "sites": [["N", "2i", 0.0482, 0.2222, 0.4099], ["N", "2i", 0.064, 0.4464, 0.2598], ["H", "2i", 0.0081, 1.0008, 0.6057], ["H", "2i", 0.0692, 0.3048, 0.8046], ["H", "2i", 0.0645, 0.0508, 0.7615], ["H", "2i", 0.0842, 0.2003, 0.4821], ["H", "2i", 0.103, 0.6063, 0.0297], ["H", "2i", 0.1848, 0.8139, 0.5453], ["H", "2i", 0.1998, 0.6838, 0.3768], ["H", "2i", 0.2616, 0.0205, 0.3222], ["H", "2i", 0.3238, 0.1663, 0.3815], ["H", "2i", 0.3362, 0.2888, 0.0095], ["H", "2i", 0.3584, 0.464, 0.3458], ["H", "2i", 0.3729, 0.5501, 0.4592], ["H", "2i", 0.3697, 0.9791, 0.5902], ["H", "2i", 0.3875, 0.0771, 0.1542], ["H", "2i", 0.3826, 0.0834, 0.6974], ["H", "2i", 0.4183, 0.6223, 0.9474], ["H", "2i", 0.4368, 0.1558, 0.5784], ["Fe", "2i", 0.0872, 0.4763, 0.5988], ["C", "2i", 0.0345, 0.5605, 0.1822], ["C", "2i", 0.0788, 0.8549, 0.607], ["C", "2i", 0.1296, 0.5098, 0.0907], ["C", "2i", 0.1479, 0.91, 0.7755], ["C", "2i", 0.1691, 0.7905, 0.7034], ["C", "2i", 0.1869, 0.2761, 0.25], ["C", "2i", 0.2144, 0.1594, 0.3424], ["C", "2i", 0.2377, 0.8484, 0.8626], ["C", "2i", 0.2585, 0.3336, 0.08], ["C", "2i", 0.2802, 0.6053, 0.7171], ["C", "2i", 0.2768, 0.5487, 0.4076], ["C", "2i", 0.2872, 0.2151, 0.1604], ["C", "2i", 0.3431, 0.1081, 0.6201], ["C", "2i", 0.3483, 0.6689, 0.8795], ["C", "2i", 0.3687, 0.5512, 0.8068], ["O", "2i", 0.1566, 0.4829, 0.4556], ["O", "2i", 0.1574, 0.2283, 0.6142], ["O", "2i", 0.2978, 0.4919, 0.6503], ["Br", "2i", 0.2213, 0.0121, 0.9586], ["Br", "2i", 0.4725, 0.6938, 0.1724]], "relaxed_in": "r²SCAN+rVV10", "starting_structure": "a measured one from the Crystallography Open Database"}, "ground_state": {"method": "r²SCAN+rVV10", "program": "our DFT code", "energy_above_hull_meV_per_atom": 266, "magnetic_order": "antiferromagnetic"}, "notes_on_the_results": {"notes": ["What a shell has below the lowest energy that is counted, as in the 2s bands of N, O and F, is left out, so its count can be short. That limit may run through a band here, so the marks and centres of H 1s may depend on it."]}, "run_times": {"this_property": ["Our DFT code, r²SCAN+rVV10 single point with density of states (80 atoms, 48 k-points, 320-point k-mesh for the density of states, spin-polarised): 22 min on 16 vCPUs (Intel Xeon)."]}}